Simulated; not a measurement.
{"formula": "VRh4Zn2Ga", "space_group": "P4/mmm", "property": "Bader charges", "method": {"name": "r²SCAN, with Bader's analysis of the density", "program": "our DFT code", "known_error": "In our tests on over 100 crystals, our DFT code's and VASP's mean charges of an element differed by 0.01 e in the median, and by about 0.3 e at most, in perchlorates, where our DFT code's match a calculation with all the electrons."}, "notes": ["A Bader charge is not an oxidation state: in a salt it's usually smaller, and in an alloy it also counts how the atoms share the space.", "Our own script averages the atoms' charges, and gives any maximum of the density on a bond between two like atoms of a non-metal or metalloid to those atoms.", "Electrons between the atoms, as in an electride, count as an atom's unless the density has a maximum there."], "values": {"mean_charges_e": {"V": 1.29, "Rh": -0.69, "Zn": 0.42, "Ga": 0.62}, "mean_basin_volumes_Å3": {"V": 9.2, "Rh": 16.4, "Zn": 10.4, "Ga": 10.9}}, "structure": {"cell": {"a": 4.197, "c": 6.053}, "sites": [["V", "1a", 0, 0, 0], ["Rh", "4i", 0, 0.5, 0.2491], ["Zn", "1b", 0, 0, 0.5], ["Zn", "1c", 0.5, 0.5, 0], ["Ga", "1d", 0.5, 0.5, 0.5]], "relaxed_in": "r²SCAN", "starting_structure": "a calculated one from the Open Quantum Materials Database"}, "ground_state": {"method": "r²SCAN", "program": "our DFT code", "energy_above_hull_meV_per_atom": 0, "magnetic_order": "none"}, "run_times": {"this_property": ["Our DFT code, r²SCAN single point with Bader charges (8 atoms, 810 k-points): 26 s on 4 vCPUs (AMD EPYC)."]}}